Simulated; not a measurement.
{"formula": "Mg2AgAl3", "space_group": "R-3m", "property": "electric field gradients and quadrupole couplings", "method": {"name": "r²SCAN", "program": "dft", "known_error": "In our tests on 74 crystals, 83 quadrupole couplings of various elements lay typically 10% from the measured ones, and within 25% four times in five, though small ones can be far off."}, "notes": ["The gradients are for atoms at rest. Vzz is the tensor's principal value of largest size. A coupling is the size of eQVzz/h, for the isotope's tabulated quadrupole moment Q (Stone, IAEA, INDC(NDS)-0833, 2021)."], "caution": "Some of these results are doubtful; see the notes after them.", "structure": {"cell": {"a": 5.411, "c": 12.939}, "sites": [["Mg", "6c", 0, 0, 0.3756], ["Ag", "3a", 0, 0, 0], ["Al", "9d", 0.5, 0, 0.5]], "relaxed_in": "r²SCAN", "starting_structure": "a calculated one from the Alexandria database"}, "values": {"sites": {"Mg": {"Vzz_1e21_V_per_m2": -0.35, "asymmetry": 0.0, "isotope": "25Mg", "quadrupole_coupling_size_MHz": 1.68, "highest_NQR_line_MHz": 0.505}, "Ag": {"Vzz_1e21_V_per_m2": -1.13, "asymmetry": 0.0}, "Al": {"Vzz_1e21_V_per_m2": -0.4, "asymmetry": 1.0, "isotope": "27Al", "quadrupole_coupling_size_MHz": 1.43, "highest_NQR_line_MHz": 0.379}}}, "ground_state": {"method": "r²SCAN", "program": "dft", "energy_above_hull_meV_per_atom": 40, "magnetic_order": "none"}, "notes_on_the_results": {"notes": ["At Al, a coarser mesh of k-points changes the gradient by 8%.", "By Löwdin's projections, Al's p orbital along the axis of Vzz holds 0.78 electrons, and the two across it 1.03 each on average. These counts move charge from anions to cations, so they compare only between sites with like neighbours, and to about 0.03 electron. In our tests such counts followed large changes of a gradient, but not always those of about 10%.", "At Mg and Ag, a coarser mesh of k-points may change the gradient by up to a quarter, or by 0.04 × 10²¹ V/m² where it is small.", "Where the asymmetry is near 1, Vzz's sign and axis say little.", "The remaining notes are on the crystal's structure and ground state.", "Another structure of this formula, one built by analogy with a form of Ce₂AgAl₃, in space group P6_3/mmc, lies 31 meV per atom below the crystal."]}, "run_times": {"this_property": ["r²SCAN single point with electric field gradients (6 atoms, 16×16×16 k-mesh): 9 s on 16 vCPUs (AMD EPYC).", "r²SCAN single point with electric field gradients (6 atoms, 12×12×12 k-mesh): 12 s on 4 vCPUs (AMD EPYC).", "r²SCAN single point (6 atoms, 1,024 k-points): 11 s on 4 vCPUs (AMD EPYC).", "Together these used 3.9 vCPU-minutes."]}}